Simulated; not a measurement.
{"material": "amorphous Si₄₂Al₃₁B₁₆Mg₁₁ oxide", "nominal_atomic_percent": {"Al": 11.68, "B": 6.03, "Mg": 4.14, "O": 62.34, "Si": 15.82}, "how_its_cells_were_made": "The learned potential PET-MAD-S 1.6 cooled 6 melts of about 101 atoms (starting temperature 4000 to 4400 K) at 110 to 120 K/ps, with its pressure corrected to DFT's, to 45% of their starting temperature, and then to 300 K in a few ps. VASP, in r²SCAN+rVV10 without spin, then relaxed each glass's atoms and volume at 0 K. Springs kept the hot anions from pairing. So fast a quench leaves more disorder than a real glass has, and the composition may really crystallise or unmix.", "cell": "Number 3 of 6. One cell's values scatter about the glass's.", "atoms_in_the_cell": {"Al": 12, "B": 6, "Mg": 4, "O": 63, "Si": 16}, "structure": {"method": "A learned potential's quench, last relaxed in r²SCAN+rVV10 by our DFT code.", "cubic_cell_side_angstrom": 10.889, "positions_angstrom": {"Al": [[5.37, 0.27, 7.6], [8.0, 7.36, 7.78], [2.24, 7.46, 7.0], [6.35, 2.47, 3.66], [0.5, 3.32, 0.44], [7.7, 10.78, 3.22], [0.22, 10.8, 8.14], [8.34, 6.03, 5.32], [6.78, 10.8, 0.24], [9.44, 5.48, 9.6], [7.88, 9.44, 5.99], [2.47, 2.27, 8.95]], "B": [[0.82, 6.18, 0.02], [3.47, 9.22, 0.46], [7.44, 9.95, 8.82], [4.54, 1.79, 10.53], [8.26, 4.28, 7.68], [10.04, 8.19, 1.72]], "Mg": [[8.19, 1.89, 9.03], [4.89, 8.02, 7.42], [5.6, 8.67, 2.15], [6.39, 7.6, 10.42]], "O": [[10.6, 9.62, 9.3], [4.06, 1.52, 9.28], [9.68, 8.06, 0.39], [2.9, 9.44, 1.71], [6.38, 7.37, 8.43], [5.05, 3.02, 2.73], [4.28, 9.88, 8.18], [1.11, 6.51, 6.12], [9.49, 7.13, 8.85], [1.57, 6.29, 1.11], [0.89, 3.94, 5.41], [1.34, 3.79, 1.85], [10.15, 2.15, 1.29], [0.3, 8.84, 2.05], [5.49, 1.05, 0.22], [7.18, 9.46, 4.3], [4.69, 8.64, 0.38], [3.66, 5.05, 1.86], [6.88, 0.32, 8.58], [7.69, 2.14, 2.46], [8.28, 5.21, 1.9], [8.5, 0.18, 5.76], [2.79, 3.75, 8.07], [8.13, 9.27, 7.86], [9.29, 4.13, 8.55], [3.48, 6.42, 7.81], [10.82, 5.07, 10.7], [5.22, 4.44, 7.2], [1.06, 0.44, 2.43], [1.91, 0.49, 8.46], [1.78, 5.74, 3.65], [5.32, 1.79, 6.81], [8.21, 0.95, 0.02], [9.39, 0.17, 2.89], [1.86, 8.87, 7.94], [5.9, 4.57, 0.7], [6.86, 10.16, 1.83], [3.21, 4.95, 5.71], [4.05, 10.75, 5.29], [6.78, 7.29, 1.51], [8.02, 5.47, 7.04], [7.29, 6.41, 4.0], [7.21, 9.43, 10.06], [9.44, 4.81, 4.72], [6.6, 3.37, 5.11], [7.83, 5.8, 10.27], [7.39, 3.19, 7.64], [8.4, 7.69, 6.06], [3.98, 2.9, 0.28], [2.72, 9.68, 10.3], [6.07, 9.87, 6.37], [6.24, 0.74, 4.06], [4.76, 9.08, 3.85], [0.16, 0.09, 6.39], [3.46, 8.2, 5.92], [1.97, 9.41, 4.04], [0.82, 7.18, 9.99], [8.21, 3.4, 0.1], [9.66, 1.02, 8.15], [9.64, 2.54, 6.07], [9.24, 7.61, 2.66], [10.57, 2.42, 3.75], [1.15, 2.53, 10.02]], "Si": [[7.47, 4.8, 0.58], [3.39, 9.35, 4.79], [6.05, 3.18, 6.61], [10.31, 3.49, 4.95], [10.4, 8.16, 9.82], [1.53, 9.76, 2.51], [2.09, 5.16, 2.19], [4.64, 3.83, 1.44], [10.57, 1.23, 2.71], [8.49, 2.12, 1.08], [1.71, 5.31, 5.21], [2.75, 9.96, 8.73], [9.7, 0.97, 6.47], [7.87, 6.68, 2.54], [3.65, 4.85, 7.28], [5.65, 10.25, 4.77]]}}, "density": {"method": "The volume that VASP's r²SCAN+rVV10 gave after the learned potential's quench.", "known_error": "It was 4% from the measured density (root mean square) in 45 oxide glasses and dense films.", "g_per_cm3": 2.5}, "thermal_conductivity": {"method": "Calculated by the harmonic theory of Allen and Feldman, in r²SCAN+rVV10 without spin, by our plane-wave PAW DFT code. That relaxed the cell's atoms again at its volume, to 0.003 eV/Å, and found its force constants by perturbation theory, at 500 eV and Γ. They were interpolated to 4×4×4 wavevectors, with the long-ranged forces of the Born charges. A mode's diffusivity sums its couplings to the others by the heat flux, and we gave that sum's delta function a Gaussian's standard deviation of 1.5 meV, which is four spacings of the lower half of the modes. The modes have Bose–Einstein statistics, and the structure is frozen at every temperature. Anharmonicity, the long free paths of sound waves, any electrons' heat and a film's interfaces are left out.", "known_error": "It usually reads low, and it failed its check on films. For about 55 bulk oxide glasses at room temperature, it gave a median 0.8 of the measured value, and 0.65 to 1.1 for eight in ten. About a quarter of those were measured as diffusivities, which we multiplied by our own heat capacities. For 19 oxide and nitride films the median was 0.8 too, but that range was 0.5 to 1.6, and it predicted the changes between one laboratory's films no better than assuming none. In–Zn and In–Ga–Zn oxides read 0.45 to 0.75, and no oxide of Hf or Zr could be checked. Other temperatures are nearly unchecked, and the cold values can be much lower still, as Si₃N₄'s was at 100 K.", "at_300_k_w_per_m_k": 0.946, "along_x_y_and_z_at_300_k_w_per_m_k": [0.884, 0.933, 1.02], "by_temperature_w_per_m_k": {"100 K": 0.451, "150 K": 0.641, "200 K": 0.777, "250 K": 0.874, "300 K": 0.946, "400 K": 1.04, "500 K": 1.1, "600 K": 1.13}}, "dielectric_response": {"method": "Perturbation theory in r²SCAN+rVV10 by our DFT code, on a shifted 2×2×2 mesh, with the ions' part from the harmonic modes at Γ. One soft mode can dominate that part in a cell.", "known_error": "These weren't themselves checked against measurements. In 356 oxide cells both constants were a median 2% above those of a method in VASP, whose static constant erred by about 25% against measured oxides. That one was 1.6 to 1.8 times too high for five of nine films with much La or Zr, and only 0.4 to 0.6 of the four highest measured constants, those of Nb₂O₅, SrTa₂O₆, LaLuO₃ and a bismuth borate.", "electronic_dielectric_constant": 2.38, "static_dielectric_constant": 10.7, "mean_born_charges_e": {"Al": 2.73, "B": 2.14, "Mg": 2.06, "O": -1.66, "Si": 3.16}}, "run_times": ["r²SCAN+rVV10 relaxation, perturbation theory with a field and Allen–Feldman sums in our DFT code (101 atoms): 334 s on 16 vCPUs (AMD EPYC)."]}